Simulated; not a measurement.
{"formula": "CrNi12Cu3", "space_group": "P4/mmm", "property": "magnetic ground state among collinear orders", "method": {"name": "r²SCAN", "program": "dft", "known_error": "On metals of V to Ni other than oxides and halides in our tests, it told rightly whether a magnet has a net moment or is an antiferromagnet in 82 of 96, made strong magnets' net moments 14% too large on average, and gave moments to 13 of 22 that have no magnetic order. Its competing phases and elements may have used any of our builds. Put on one zero, their energies agreed within 0.13 meV per atom in nine of ten, but about one magnetic run in fifty ended in another state."}, "notes": ["The moments are spins alone, and a site's is that within a sphere whose radius is about 0.4 of its atom's shortest bond.", "A label such as Ni1 counts that element's sites, in the structure's order.", "Moments that are too large can reverse the polarisation's sign, as they do in iron.", "r²SCAN puts the magnetic metals Cr, Fe and Co too low in energy beside many of their compounds, so one that has been made can seem unstable, most of all where that element is among its competing phases.", "In our tests r²SCAN made most magnetic metals' net moments too large, a few by over half. A weak moment can be several times too large, and even a large one may not be real."], "caution": "Some of these results are doubtful; see the notes after them.", "structure": {"cell": {"a": 3.504, "c": 14.023}, "sites": [["Cr", "1a", 0, 0, 0], ["Ni", "1c", 0.5, 0.5, 0], ["Ni", "1d", 0.5, 0.5, 0.5], ["Ni", "2h", 0.5, 0.5, 0.2509], ["Ni", "4i", 0, 0.5, 0.126], ["Ni", "4i", 0, 0.5, 0.3756], ["Cu", "1b", 0, 0, 0.5], ["Cu", "2g", 0, 0, 0.2516]], "relaxed_in": "r²SCAN", "starting_structure": "a calculated one from the Alexandria database"}, "values": {"magnetic_order": "ferrimagnetic", "kind_of_order_is_decided_in_this_method": false, "net_moment_μB_per_formula_unit": 6.01, "magnetisation_T": 0.41, "site_moments_μB": {"Cr": [2.43, -2.49], "Ni1": 0.32, "Ni2": 0.58, "Ni3": 0.65, "Ni4": 0.44, "Ni5": 0.64, "Cu1": 0.04, "Cu2": [0.04, -0.01]}, "spin_polarisation_at_fermi_level_percent": -52, "list_of_orders": [{"order": "the ground state's order (spins opposed in all of the Cr–Cr pairs at 3.50 Å, none at 4.95 Å and none at 14.03 Å)", "energy_meV_per_magnetic_atom": -0.8}, {"order": "spins opposed in all of the Cr–Cr pairs at 3.50 Å, none at 4.95 Å and all at 14.03 Å", "energy_meV_per_magnetic_atom": -0.6}, {"order": "parallel spins", "energy_meV_per_magnetic_atom": 0}, {"order": "spins opposed in 3/4 of the Cr–Cr pairs at 3.50 Å, half at 4.95 Å and none at 14.03 Å", "energy_meV_per_magnetic_atom": 2.6}]}, "ground_state": {"method": "r²SCAN", "program": "dft", "energy_above_hull_meV_per_atom": 45}, "notes_on_the_results": {"notes": ["By their coarse meshes of k-points, the list's energies can be several meV off.", "The polarisation is averaged over about 0.1 eV, and is negative since it favours the minority spin.", "The magnetic order is undecided, since the lowest states are too close to rank with confidence. One of them has a net moment of 8.5 μB per formula unit, and the values are for another. Spins are parallel out to 2.48 Å, and opposed in all of the Cr–Cr pairs at 3.50 Å and in none of the Ni2–Ni2 pairs at 3.50 Å. That leaves out the Ni atoms with smaller moments.", "This is the lowest state found from ten collinear starts. The list's distances and energies, per magnetic atom, are from rougher runs with fewer k-points, on the structure relaxed from parallel spins. With the two compared states relaxed and with the full k-points, this state lies 1.0 meV per magnetic atom below parallel spins. The list leaves out further states, from +5.8 up. The atoms that count as magnetic here are all of the Cr and 7/12 of the Ni."]}}